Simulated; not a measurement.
{"formula": "In2WO6", "space_group": "Pnnm", "property": "effective masses", "method": {"name": "r²SCAN without spin–orbit coupling or phonons, as the bare bands' conductivity masses, averaged over each edge's carriers at 300 K", "program": "The DFT code and BoltzTraP2 26.3.1", "known_error": "We have no test on bands as narrow as its holes', whose masses depend strongly on the functional, and whose real carriers often hop as small polarons, while in our tests the electrons' masses of 12 semiconductors were 8% off HSE06's."}, "notes": ["A carrier's mass is the harmonic mean over directions.", "The distance to the next band is the least at one k-point, among the states within 0.1 eV of the edge.", "Spin–orbit coupling on its heavy atoms can change the masses markedly.", "Coordinates of k are in the reciprocal axes of the conventional cell.", "The remaining notes are on the crystal's structure and ground state.", "The gap in r²SCAN is typically 20 to 30% too narrow, by our tests."], "caution": "Some of these results are doubtful; see the notes after them.", "structure": {"cell": {"a": 5.083, "b": 5.355, "c": 8.822}, "sites": [["In", "4e", 0, 0, 0.1982], ["W", "2c", 0, 0.5, 0], ["O", "4g", 0.1872, 0.1961, 0], ["O", "8h", 0.2159, 0.6497, 0.1573]], "relaxed_in": "r²SCAN", "starting_structure": "a calculated one from the Alexandria database"}, "values": {"electron_mass_mₑ": 0.98, "electron_masses_by_direction_mₑ": {"along b": 0.5, "along c": 1.2, "along a": 3.8}, "electron_density_of_states_mass_mₑ": 1.7, "effective_density_of_conduction_states_at_300_K_per_cm3": 5.5e+19, "conduction_bottom_at": "Γ", "distance_to_the_next_conduction_band_eV": 0.0, "hole_mass_mₑ": 6.0, "hole_masses_by_direction_mₑ": {"along c": 2.9, "along a": 10, "along b": 18}, "hole_density_of_states_mass_mₑ": 11, "effective_density_of_valence_states_at_300_K_per_cm3": 9.5e+20, "valence_top_at": "Γ", "distance_to_the_next_valence_band_eV": 0.0}, "ground_state": {"method": "r²SCAN", "program": "dft", "energy_above_hull_meV_per_atom": 84, "magnetic_order": "none"}, "notes_on_the_results": {"notes": ["With spin–orbit coupling the conduction bottom is at the zone-boundary point k = (0, 0.5, 0.5), so the electrons' masses may differ from these.", "The remaining notes are on the crystal's structure and ground state.", "The crystal lies 84 meV per atom above another structure of this formula, one built by analogy with a form of Fe₂WO₆, in space group Pbcn."]}, "run_times": {"this_property": ["r²SCAN single point with band energies, 6 runs (18 atoms, 36 k-points): from 7 s (bands at 50 k-points) to 19 s (bands at 320 k-points) on 16 vCPUs (AMD EPYC), summing to 76 s.", "r²SCAN single point with band energies (18 atoms, 36 k-points, bands at 1 k-point): 7 s on 4 vCPUs (AMD EPYC).", "BoltzTraP2, band interpolation and Boltzmann transport (18 atoms, 8 bands, 738 irreducible k-points): 19 s on 4 vCPUs (AMD EPYC).", "Together these used 22 vCPU-minutes."]}}